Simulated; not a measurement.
{"formula": "MgHfPd2Sb2", "space_group": "I-42d", "property": "orbital make-up of the electronic states", "method": {"name": "r²SCAN, with Löwdin's projections of the states", "program": "our DFT code", "known_error": "In our tests on 61 crystals, our DFT code and VASP agreed within 0.05 eV on a centre and 1 point on a share nine times in ten, but another choice of orbitals often changes a share by 10 to 60% of itself, and typically moves a centre by 0.1 eV, or by 0.3 for an early metal's d and 0.7 for a metal's p."}, "notes": ["Our DFT code projects the states on free atoms' orbitals, made orthogonal by Löwdin's method, and our own script averages over energy, so counts and shares are approximate.", "A shell's centre is the mean energy of the middle 80% of its filled states, over all its element's atoms, and its marks are the means around their 10% and 90% points. Its count includes its share of the bonds, so a formally empty shell has one too.", "Energies are from the valence-band top, and states are counted down to −12 eV, or −17 for Hf 5d, Sb 5s and Sb 5p. A shell may have gaps between its marks, so its centre is a mean and needn't be a level. Weight in a distant band can pull a mark far out, and the centre too.", "The shares of the highest filled and the lowest empty state are means over any states that are degenerate with them. Those within 0.3 eV can differ, since a flatter band nearby can outweigh that state.", "The rest of the states lies in shells that aren't named, such as most elements' outer s, or in no orbital, as between the atoms. Most metals' empty p shells aren't projected on, so their neighbours' counts and shares take in part of that weight.", "These states are calculated without spin–orbit coupling, which would split Hf 5d and Sb 5p."], "caution": "The crystal's structure or ground state is in some doubt; see the notes after the results.", "values": {"filled_shells": {"Hf 5d": {"electrons_per_atom": 2.9, "centre_eV": -3.27, "lower_mark_eV": -7.3, "upper_mark_eV": -1.0}, "Pd 4d": {"electrons_per_atom": 9.3, "centre_eV": -4.53, "lower_mark_eV": -5.7, "upper_mark_eV": -2.9}, "Sb 5s": {"electrons_per_atom": 1.6, "centre_eV": -10.46, "lower_mark_eV": -11.3, "upper_mark_eV": -5.4}, "Sb 5p": {"electrons_per_atom": 3.9, "centre_eV": -3.85, "lower_mark_eV": -6.2, "upper_mark_eV": -1.4}}, "shares_within_0.3_eV_of_the_valence_band_top_percent": {"Hf 5d": 62, "Sb 5p": 20, "Pd 4d": 8, "Sb 5s": 1, "the rest": 9}, "shares_within_0.3_eV_of_the_conduction_band_bottom_percent": {"Hf 5d": 47, "Pd 4d": 16, "Sb 5p": 13, "Sb 5s": 7, "the rest": 16}, "shares_of_the_highest_filled_state_percent": {"Hf 5d": 73, "Sb 5p": 11, "Pd 4d": 5, "Sb 5s": 1, "the rest": 10}, "shares_of_the_lowest_empty_state_percent": {"Hf 5d": 52, "Pd 4d": 19, "Sb 5p": 10, "Sb 5s": 4, "the rest": 16}}, "structure": {"cell": {"a": 6.309, "c": 12.7}, "sites": [["Mg", "4a", 0, 0, 0], ["Hf", "4b", 0, 0, 0.5], ["Pd", "8d", 0.2601, 0.25, 0.125], ["Sb", "8c", 0, 0, 0.2469]], "relaxed_in": "r²SCAN", "starting_structure": "a calculated one from the Open Quantum Materials Database"}, "ground_state": {"method": "r²SCAN", "program": "our DFT code", "energy_above_hull_meV_per_atom": 0, "magnetic_order": "none"}, "notes_on_the_results": {"notes": ["The remaining notes are on the crystal's structure and ground state.", "Without spin–orbit coupling, a narrow gap in r²SCAN of a compound of Sb, Te, Hg or Tl can be too wide as well as too narrow."]}, "run_times": {"this_property": ["Our DFT code, r²SCAN single point with density of states (12 atoms, 5×5×5 k-mesh, 10×10×10 k-mesh for the density of states): 40 s on 16 vCPUs (AMD EPYC)."]}}